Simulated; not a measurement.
{"formula": "KZnF3", "space_group": "Pm-3m", "property": "the electronic and static permittivities, Born charges and optical vibrations at Γ", "method": {"name": "the dielectric response, starting from the crystal as relaxed in PBEsol", "program": "our DFT code", "run_in": "PBEsol", "as_run": ["Our DFT code calculated the response to a field and the vibrations at Γ by perturbation theory in PBEsol, for the relaxed crystal."], "by_quantity": ["birefringence: PBEsol, of the electrons alone, at long wavelengths; in size", "refractive index: PBEsol, of the electrons alone, at long wavelengths"], "in_general": "Perturbation theory gives the electronic permittivity and, except in most magnets, the Born charges. Where it can't take the ground state's functional, another stands in. Harmonic vibrations give the ions' part. Against measurements, r²SCAN's electronic permittivity was typically 5% off (HSE06's 2%), at worst 31% high or 66% low, and the top frequency 3%. Across 120 crystals, r²SCAN's static permittivity was typically 4% off below 20, and 21% above. Our DFT code gives the electrons' response and force constants. A repeat uses VASP. Our own scripts take slopes where runs give only forces or Berry phases, impose symmetry and sum rules, find the modes, and apply Gonze and Lee's formulas."}, "notes": ["Our DFT code calculated the response to a field and the vibrations at Γ by perturbation theory in PBEsol, for the relaxed crystal."], "values": {"electronic_permittivity": 2.43, "static_permittivity": 9.9, "refractive_index": 1.558, "birefringence": 0, "lowest_optical_vibration_at_Γ_in_cm⁻¹": 119, "highest_vibration_at_Γ_without_the_longitudinal_shift_in_cm⁻¹": 413, "highest_vibration_at_Γ_with_the_longitudinal_shift_in_cm⁻¹": 485}, "structure": {"cell": {"a": 4.052}, "sites": [["K", "1a", 0, 0, 0], ["Zn", "1b", 0.5, 0.5, 0.5], ["F", "3c", 0, 0.5, 0.5]], "relaxed_in": "PBEsol", "starting_structure": "a measured one from the Crystallography Open Database"}, "notes_on_the_results": {"notes": ["Electronic permittivity ε∞, with the ions held: 2.43. Well below the gap and above the vibrations, the mean gives a refractive index of 1.558.", "Born charges in e, as means over directions: K +1.20, Zn +2.32, F −1.17 (principal values −1.73, −0.89 and −0.89).", "Static permittivity, with the ions free and the cell held: 9.92. Of the 7.49 that the ions add to the mean, 3.53 comes from the vibration at 178 cm⁻¹ (kinetic energy 59% F and 40% Zn), 3.32 from that at 119 cm⁻¹ (75% K and 15% F) and 0.63 from that at 413 cm⁻¹ (91% F). The polar vibrations' mean frequency, weighted by what each adds and taken over inverse squares, is 146 cm⁻¹.", "Optical vibrations at Γ, without the longitudinal shift, in cm⁻¹: 119* (×3), 145 (×3), 178* (×3), 413* (×3). Those marked * are infrared-active. The lowest one's kinetic energy is 75% K and 15% F, and the highest one's 91% F. With the field that a long polar wave brings, the highest frequency in any direction is 485 cm⁻¹, and that vibration's kinetic energy is 80% F and 18% Zn."]}, "run_times": {"this_calculation": ["Our DFT code, PBEsol DFPT Γ-point phonons, permittivity and Born charges with their ground state (5 atoms, 128 k-points): 17 s on 4 vCPUs (Intel Xeon)."]}}